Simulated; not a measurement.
{"subject": "cubic SrTiO₃ with F on 2.08% of the O sites (1.0×10²¹ cm⁻³)", "series": ["Dopants on 2.08% of the O sites of cubic SrTiO₃ (1.0×10²¹ cm⁻³)", "F on O in cubic SrTiO₃"], "host": {"name": "cubic SrTiO₃", "space_group": "Pm-3m", "conventional_vectors_ang": {"a": [3.907, 0.0, 0.0], "b": [0.0, 3.907, 0.0], "c": [0.0, 0.0, 3.907]}, "about": "Its lattice was relaxed beforehand in our DFT code, with r²SCAN. It's kept cubic, as at room temperature, though its octahedra would turn at 0 K.", "conduction_edge_at": "Γ", "valence_edge_at": "R"}, "cell": {"about": "One neutral dopant in a periodic cell with the undoped lattice, so the dopants form an ordered array, all of them substitutional, with no pairs, clusters or compensating defects. It doesn't show whether so much can be dissolved, or how much of it would be active in a real sample. In particular, one neutral dopant can't form a negative DX centre by taking another's electron.", "formula": "Sr16Ti16O47F", "nearest_dopants_apart_ang": 11.1, "vectors_ang": [[0.0, 7.813, 7.813], [7.813, 0.0, 7.813], [7.813, 7.813, 0.0]]}, "structure": {"method": "r²SCAN in VASP 6.6.1 (our patched build), on a k-mesh of 3×3×3, through Γ, with our own optimiser. PBEsol first relaxed 6 starts with no symmetry in a cell of 80 atoms: the dopant on its site, with its neighbours moved out or in, with a bond broken in either of two ways, and shaken. r²SCAN then relaxed the lowest few there, each with the symmetry that it nearly had, and the best once more with no symmetry and a bond stretched. A form with less symmetry is taken only if it's lower by about 0.03 eV. In r²SCAN, a dopant whose valence differs from the replaced atom's began with a moment, and unless one is given lost it, or was lower without it. A hybrid's own relaxation, which wasn't run, might trap a carrier that this leaves free.", "site": "O site, beside 2 Ti", "point_group": "4/mmm", "keeps_the_site's_symmetry": true, "dopant's_move_ang": 0.0, "bonds_ang": ["Ti 2.095", "Ti 2.095"], "the_replaced_atom's_bonds_ang": ["Ti 1.953", "Ti 1.953"], "atoms_near_the_dopant_ang": ["F 0.000 0.000 0.000", "Ti 2.095 0.000 0.000", "Ti -2.095 0.000 0.000", "O 1.918 -1.935 0.000", "O 1.918 0.000 -1.935", "O 1.918 0.000 1.935", "O 1.918 1.935 0.000", "O -1.918 -1.935 0.000", "O -1.918 0.000 -1.935", "O -1.918 0.000 1.935", "O -1.918 1.935 0.000", "Sr 0.000 -1.975 -1.975", "Sr 0.000 -1.975 1.975", "Sr 0.000 1.975 -1.975", "Sr 0.000 1.975 1.975", "O -3.915 0.000 0.000", "O 3.915 0.000 0.000", "O 0.000 0.000 3.922", "O 0.000 3.922 0.000", "O 0.000 -3.922 0.000", "O 0.000 0.000 -3.922"], "notes": ["Some starts went lower by distorting the host throughout the cell, and those forms weren't taken."]}, "lattice_strain": {"method": "r²SCAN in VASP 6.6.1 (our patched build): the doped cell's stress, less the undoped cell's and corrected for the plane waves' cutoff and the forces left on its atoms, over the host's stiffness. This is the strain that would free the cell, to first order, averaged over the dopant's orientations. It includes the free carriers' own effect. The bands below are at the undoped lattice, and the gap's further change is the undoped host's under this strain, in r²SCAN.", "known_error": "Against measured lattices, for 17 dopants in Si, Ge, diamond, GaAs, GaSb and two oxides, the median error in the strain over the dopants' density was 0.25 Å³, or 9%, with every sign right, which passed our check. In those oxides, Nb's in SrTiO₃ was 1% too large, and Sn's in In₂O₃ 37% too small. It has no layered host.", "mean_linear_strain_percent": 0.102, "linear_strain_over_the_dopants'_density_ang3": 0.97, "gap's_further_change_eV": -0.007}, "bands": {"method": "Each method is a self-consistent run in VASP 6.6.1 (our patched build) on the structure above, with a Gaussian smearing of 0.08 eV and no spin–orbit coupling. Our own script unfolds its orbitals by projecting them on the host's Bloch states. A doped cell's band edge is where most of the weight of the host's edge state has gone, so the dopant's own states may lie in the gap beyond it. Where the dopant splits degenerate states, an edge or valley is the mean of those that fold onto one k-point of the cell. Changes are from the same cell with no dopant, and an edge's own shift is against the mean potential at the cores of the host's atoms beyond the dopant's neighbours. A share on an atom is that of the weight within all the atoms' spheres. Carriers count as free where over half of their orbital (or 35%, if that gives a whole number of them) lies on the host's few states nearest the edge, or nearly all on its nearest dozen, and the edge itself holds some. Two filled orbitals that share one such state evenly count as one. The plane waves reach 430 eV, with the PAW files F, O_GW, Sr_sv and Ti_sv. The undoped host's Fermi surface for that many carriers comes from fine k-meshes of its primitive cell, in the same method, at 0 K, and gives the rigid bands' values. The unfolded band's shift and slope at 4 pairs of k-points then give the values with the dopant, and those with the same carriers in a uniform background in its place. Those points lie away from the array's Bragg planes, on HSE06's surface for the nearest of 0.5, 1, 2 or 3 carriers in the cell. An ordered array also slows an orbital just by mixing in the host's states that it folds nearby, as a random alloy wouldn't. So the slope is divided by that which the same mixture of up to 14 of the nearest would have in the rigid bands. The Fermi level and the edges keep the array's repulsion between those states, except among nearly level ones, whose mean is taken. The optical mass is ne²/ε₀ωp², with ωp unscreened, so a measured plasma edge lies lower by about √ε∞. It has no enhancement by phonons. None of these functionals has the carriers' dynamical screening, which narrows a real doped crystal's gap, and only the hybrid has part of their exchange. The array folds host states near the conduction edge onto each other, and the dopant's self-consistent potential mixes them. The scattering potential is the root-mean-square matrix element between those that first become nearly level, about 0.09 eV from the edge and 0.80 Å⁻¹ apart, times the cell's volume. Where a second band is nearly level at the same wavevector, the mean includes the element with it too, which may be zero by symmetry. In the Born approximation the rate of scattering between them goes as its square. It isn't a mobility, and says nothing of scattering between other states. It's left out where the dopant mixes them strongly with further levels.", "known_error": "The masses missed our check against measured plasma energies: for 10 pairs of host and dopant, HSE06's median error was 32%, and the meta-GGAs' 19 to 34%. In HSE06, Mo in In₂O₃ got no mass, and counts as a miss. P in Ge was within 1%, Sn in In₂O₃ about 10% too light, C in GaAs 45% too heavy, and Nb in SrTiO₃ 65% too light. Two labs' masses for Al in ZnO themselves differ by a factor of 1.8. The rise of the absorption edge, or of the Fermi level over the valence edge, missed our check: for 10 donors in oxides and GaN, HSE06's was always above the measured one, by a median of 0.24 eV, or 82%, and the meta-GGAs' by 0.23 to 0.29 eV. It had the right order in 39 of the 41 pairs of one lab's samples that differ by over 0.05 eV. The gap's narrowing by carriers missed our check: for Si in β-Ga₂O₃ and Zn in GaAs, HSE06 gave only about 12% of that inferred from measurements, and the meta-GGAs about 5%. In our tests on F in ZnO and Al in Si, a cutoff of 620 eV with finer grids moved the meta-GGAs' change of gap, Fermi level and mass by at most 1%. For Al in 54 atoms of Si, a finer k-mesh moved HSE06's by 3%, 1% and under 1%. The array's shape matters. For 147 dopants in two shapes of cell, scaled to one concentration, r²SCAN's change of gap differed by a median of 0.012 eV (28% of it), and for one in ten by over 0.04 eV, or more than its own size. Between two shapes of cell, for 120 donors and acceptors in r²SCAN, the dopant's effect on the Fermi level differed by a median of 0.006 eV (2% of its depth), and for one in ten by over 0.04 eV (9%). Its effect on the mass differed by under 4% of the mass for nine in ten.", "HSE06, a screened hybrid": {"k_mesh": "2×2×2, through Γ", "spin": "It was run without spin.", "outcome": "Each dopant gives 1 free electron to the host's conduction band, or 1.0×10²¹ cm⁻³.", "undoped_gap_eV": 3.306, "gap_change_eV": 0.109, "conduction_edge": {"shift_eV": 0.045, "weight_kept_percent": 99, "on_the_dopant_percent": 0.0}, "valence_edge": {"shift_eV": -0.064, "weight_kept_percent": 97, "on_the_dopant_percent": 0.1, "split_between": [{"shift_eV": -0.238, "weight_percent": 16}, {"shift_eV": -0.056, "weight_percent": 49}, {"shift_eV": 0.006, "weight_percent": 33}]}, "free_electrons": {"with_the_dopant": {"fermi_level_above_the_conduction_edge_eV": 0.174, "fermi_level_above_the_valence_edge_eV": 3.589, "optical_mass_in_electron_masses": 0.692, "unscreened_plasma_energy_eV": 1.44}, "undoped_in_a_uniform_background": {"gap_change_eV": 0.056, "fermi_level_above_the_conduction_edge_eV": 0.178, "optical_mass_in_electron_masses": 0.678, "unscreened_plasma_energy_eV": 1.46}, "undoped_with_rigid_bands": {"fermi_level_above_the_conduction_edge_eV": 0.167, "optical_mass_in_electron_masses": 0.688, "unscreened_plasma_energy_eV": 1.45, "states_at_the_fermi_level_per_eV_cm3": 1.1e+22}}, "band_at_the_fermi_surface": {"slope_over_the_undoped_band's": 0.99, "at_each_pair_of_k_points": [0.97, 1.01, 0.97, 1.01], "with_only_the_seven_nearest_put_down_to_the_array": 0.99, "with_the_array's_own_slowing": 0.99, "weight_kept_percent": 98, "on_the_dopant_percent": 0.0, "on_the_replaced_atom_when_undoped_percent": 0.0}, "scattering_potential_for_electrons_eV_ang3": 4.0}, "r²SCAN, a meta-GGA": {"k_mesh": "6×6×6, through Γ", "spin": "It was run without spin.", "outcome": "Each dopant gives 1 free electron to the host's conduction band, or 1.0×10²¹ cm⁻³.", "undoped_gap_eV": 2.279, "gap_change_eV": 0.137, "conduction_edge": {"shift_eV": 0.078, "weight_kept_percent": 99, "on_the_dopant_percent": 0.0}, "valence_edge": {"shift_eV": -0.059, "weight_kept_percent": 98, "on_the_dopant_percent": 0.1, "split_between": [{"shift_eV": -0.228, "weight_percent": 15}, {"shift_eV": -0.054, "weight_percent": 49}, {"shift_eV": 0.01, "weight_percent": 33}]}, "free_electrons": {"with_the_dopant": {"fermi_level_above_the_conduction_edge_eV": 0.15, "fermi_level_above_the_valence_edge_eV": 2.566, "optical_mass_in_electron_masses": 0.753, "unscreened_plasma_energy_eV": 1.39}, "undoped_in_a_uniform_background": {"gap_change_eV": 0.088, "fermi_level_above_the_conduction_edge_eV": 0.153, "optical_mass_in_electron_masses": 0.736, "unscreened_plasma_energy_eV": 1.4}, "undoped_with_rigid_bands": {"fermi_level_above_the_conduction_edge_eV": 0.151, "optical_mass_in_electron_masses": 0.732, "unscreened_plasma_energy_eV": 1.4, "states_at_the_fermi_level_per_eV_cm3": 1.3e+22}, "rigid_bands'_change_with_spin_orbit_coupling": {"fermi_level's_depth_eV": 0.01, "optical_mass_percent": 2}}, "band_at_the_fermi_surface": {"slope_over_the_undoped_band's": 0.97, "at_each_pair_of_k_points": [0.95, 0.99, 0.95, 0.99], "with_only_the_seven_nearest_put_down_to_the_array": 0.97, "with_the_array's_own_slowing": 0.97, "weight_kept_percent": 98, "on_the_dopant_percent": 0.0, "on_the_replaced_atom_when_undoped_percent": 0.0}, "scattering_potential_for_electrons_eV_ang3": 3.0}, "TASK, a meta-GGA made for band gaps": {"k_mesh": "6×6×6, through Γ", "spin": "It was run without spin.", "outcome": "Each dopant gives 1 free electron to the host's conduction band, or 1.0×10²¹ cm⁻³.", "undoped_gap_eV": 2.707, "gap_change_eV": 0.151, "conduction_edge": {"shift_eV": 0.087, "weight_kept_percent": 99, "on_the_dopant_percent": 0.0}, "valence_edge": {"shift_eV": -0.063, "weight_kept_percent": 97, "on_the_dopant_percent": 0.1, "split_between": [{"shift_eV": -0.233, "weight_percent": 17}, {"shift_eV": -0.054, "weight_percent": 47}, {"shift_eV": 0.009, "weight_percent": 33}]}, "free_electrons": {"with_the_dopant": {"fermi_level_above_the_conduction_edge_eV": 0.136, "fermi_level_above_the_valence_edge_eV": 2.994, "optical_mass_in_electron_masses": 0.777, "unscreened_plasma_energy_eV": 1.36}, "undoped_in_a_uniform_background": {"gap_change_eV": 0.101, "fermi_level_above_the_conduction_edge_eV": 0.14, "optical_mass_in_electron_masses": 0.759, "unscreened_plasma_energy_eV": 1.38}, "undoped_with_rigid_bands": {"fermi_level_above_the_conduction_edge_eV": 0.137, "optical_mass_in_electron_masses": 0.757, "unscreened_plasma_energy_eV": 1.38, "states_at_the_fermi_level_per_eV_cm3": 1.5e+22}}, "band_at_the_fermi_surface": {"slope_over_the_undoped_band's": 0.97, "at_each_pair_of_k_points": [0.94, 0.99, 0.95, 0.99], "with_only_the_seven_nearest_put_down_to_the_array": 0.97, "with_the_array's_own_slowing": 0.97, "weight_kept_percent": 98, "on_the_dopant_percent": 0.0, "on_the_replaced_atom_when_undoped_percent": 0.0}, "scattering_potential_for_electrons_eV_ang3": 3.0}, "LAK, a meta-GGA made for gaps and bonding": {"k_mesh": "6×6×6, through Γ", "spin": "It was run without spin.", "outcome": "Each dopant gives 1 free electron to the host's conduction band, or 1.0×10²¹ cm⁻³.", "undoped_gap_eV": 2.494, "gap_change_eV": 0.135, "conduction_edge": {"shift_eV": 0.076, "weight_kept_percent": 99, "on_the_dopant_percent": 0.0}, "valence_edge": {"shift_eV": -0.059, "weight_kept_percent": 98, "on_the_dopant_percent": 0.1, "split_between": [{"shift_eV": -0.228, "weight_percent": 15}, {"shift_eV": -0.055, "weight_percent": 49}, {"shift_eV": 0.011, "weight_percent": 33}]}, "free_electrons": {"with_the_dopant": {"fermi_level_above_the_conduction_edge_eV": 0.146, "fermi_level_above_the_valence_edge_eV": 2.776, "optical_mass_in_electron_masses": 0.785, "unscreened_plasma_energy_eV": 1.36}, "undoped_in_a_uniform_background": {"gap_change_eV": 0.09, "fermi_level_above_the_conduction_edge_eV": 0.149, "optical_mass_in_electron_masses": 0.768, "unscreened_plasma_energy_eV": 1.37}, "undoped_with_rigid_bands": {"fermi_level_above_the_conduction_edge_eV": 0.147, "optical_mass_in_electron_masses": 0.765, "unscreened_plasma_energy_eV": 1.37, "states_at_the_fermi_level_per_eV_cm3": 1.3e+22}}, "band_at_the_fermi_surface": {"slope_over_the_undoped_band's": 0.97, "at_each_pair_of_k_points": [0.95, 0.99, 0.95, 0.99], "with_only_the_seven_nearest_put_down_to_the_array": 0.97, "with_the_array's_own_slowing": 0.97, "weight_kept_percent": 98, "on_the_dopant_percent": 0.0, "on_the_replaced_atom_when_undoped_percent": 0.0}, "scattering_potential_for_electrons_eV_ang3": 3.0}, "agreement": "The methods agree on the number of free carriers. At the undoped lattice the gap widens in HSE06, r²SCAN, TASK and LAK. Against the rigid bands', the optical mass changes by no more than 8% in HSE06, r²SCAN, TASK and LAK."}, "run_times": ["PBEsol relaxation of a doped cell in VASP, 6 runs (80 atoms): 965 to 2,198 s each on 8 vCPUs (AMD EPYC, Intel Xeon).", "r²SCAN relaxation of a doped cell in VASP, 2 runs (80 atoms): 1,180 to 4,572 s each on 32 vCPUs (AMD EPYC, Intel Xeon).", "r²SCAN bands of the doped cell in VASP (80 atoms): 3,176 s on 32 vCPUs (AMD EPYC).", "r²SCAN stress of the doped cell in VASP (80 atoms): 3,605 s on 32 vCPUs (AMD EPYC).", "r²SCAN stress of the undoped cell in VASP (80 atoms): 1,286 s on 32 vCPUs (AMD EPYC).", "r²SCAN bands of the undoped cell in VASP (80 atoms): 695 s on 32 vCPUs (AMD EPYC).", "r²SCAN bands of the undoped cell with carriers in a uniform background in VASP (80 atoms): 1,858 s on 32 vCPUs (AMD EPYC).", "TASK bands of the doped cell in VASP (80 atoms): 2,645 s on 32 vCPUs (AMD EPYC).", "TASK bands of the undoped cell in VASP (80 atoms): 1,466 s on 32 vCPUs (Intel Xeon).", "TASK bands of the undoped cell with carriers in a uniform background in VASP (80 atoms): 1,407 s on 32 vCPUs (Intel Xeon).", "LAK bands of the doped cell in VASP (80 atoms): 2,320 s on 32 vCPUs (AMD EPYC).", "LAK bands of the undoped cell in VASP (80 atoms): 1,266 s on 32 vCPUs (AMD EPYC).", "LAK bands of the undoped cell with carriers in a uniform background in VASP (80 atoms): 1,211 s on 32 vCPUs (AMD EPYC).", "HSE06 bands of the doped cell in VASP (80 atoms): 7,475 s on 32 vCPUs (AMD EPYC).", "HSE06 bands of the undoped cell in VASP (80 atoms): 11,108 s on 32 vCPUs (AMD EPYC).", "HSE06 bands of the undoped cell with carriers in a uniform background in VASP (80 atoms): 12,364 s on 32 vCPUs (AMD EPYC)."]}